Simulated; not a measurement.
{"formula": "Ca4(CN2)N2", "space_group": "Pnma", "property": "point defect", "of": {"defect": "Mg on Ca's site", "site": ["Ca", "4c", 0.1133, 0.25, 0.1718]}, "method": {"name": "HSE06 supercell at one k-point, with the atoms held where r²SCAN left them after a search in PBEsol, and corrected for its size", "program": "VASP 6.6.1, with our DFT code for the band gap and the permittivities, and pydefect 0.10.1 for the correction"}, "notes": ["An electron that might trap itself beside it wasn't sought.", "The remaining notes are on the crystal's structure and ground state.", "The gap in r²SCAN is typically 20 to 30% too narrow, by our tests."], "caution": "Some of these results are doubtful; see the notes after them.", "values": {"stable_charges": null, "transition_levels": null}, "structure": {"cell": {"a": 11.414, "b": 3.555, "c": 13.841}, "sites": [["Ca", "4c", 0.1133, 0.25, 0.1718], ["Ca", "4c", 0.1403, 0.25, 0.7605], ["Ca", "4c", 0.3764, 0.25, 0.8845], ["Ca", "4c", 0.3797, 0.25, 0.46], ["C", "4c", 0.3603, 0.25, 0.0873], ["N", "4c", 0.2332, 0.25, 0.3154], ["N", "4c", 0.2672, 0.25, 0.0423], ["N", "4c", 0.4543, 0.25, 0.1318], ["N", "4c", 0.5003, 0.25, 0.6167]], "relaxed_in": "r²SCAN", "starting_structure": "a calculated one from the Materials Project"}, "ground_state": {"method": "r²SCAN", "program": "our DFT code", "energy_above_hull_meV_per_atom": 0, "magnetic_order": "none"}, "notes_on_the_results": {"notes": ["Charges from +2 to −2 were calculated, in a supercell of 108 atoms whose images lie 10.7 Å apart. There, at one mean-value k-point, away from Γ, VASP relaxed 18 defect structures with PBEsol, and then, with r²SCAN, the best at each charge that the defect held. A relaxation stops, often at its first step in the second functional, once it is predicted to gain under 4 meV more in the first or 8 meV in the second, and that gain is counted. One that runs out of steps may have up to 50 meV left. The size correction (after Kumagai and Oba) uses a static permittivity of 14.1 to 16.0 by axis. Of three sites it is on the one that is lowest at a charge of 0, by 0.33 and 0.72 eV in PBEsol. Its other charges were started only there, and on another site its levels may differ. Of the four sites that Ca has, only three were calculated.", "VASP then ran HSE06 on two of the defect's structures and on the perfect cell, with the atoms held. Those are the states that were stable in r²SCAN or might become so, and the hybrid hasn't tested any other charge. The valence-band top is the perfect cell's highest level, moved by r²SCAN's step from its k-point to the true top, and the gap of 2.8 eV is HSE06's by our DFT code.", "Its levels in HSE06 aren't settled, since the study in r²SCAN, with self-interaction taken out, traps a hole on it, and the hybrid binds it less than that study does, and by under 0.6 eV if at all, on a structure from that study.", "Counting from the valence-band top, the study from r²SCAN's energies, in the same gap, has (+1/0) at 0.42 eV. That study's energy at a charge of +1 isn't plain r²SCAN's, whose self-interaction tends to spread a carrier. The trapped hole's energy is taken from its orbital, as calculated in the same structure without that carrier. Not all of that study's levels are settled.", "These further numbers aren't settled. By HSE06's own states, at +1 and 0, (+1/0) lies 0.20 eV above the valence-band top."], "on_the_method": {"known_error": "This sort of defect wasn't checked systematically, but donors' levels deeper than 0.1 eV were 0.3 eV from measured ones on average, and anion vacancies' 0.5 eV."}}, "run_times": {"this_property": ["Our DFT code, r²SCAN single point (36 atoms, 20 k-points): 26 s on 4 vCPUs (Intel Xeon Platinum 8259CL).", "Our DFT code, HSE06 single point with band energies (36 atoms, 24 k-points, bands at 1 k-point): 2.7 min on 32 vCPUs (Intel Xeon).", "Our DFT code, r²SCAN single point with band energies (36 atoms, 48 k-points, bands at 4 k-points): 22 s on 4 vCPUs (AMD EPYC 9R45).", "Our DFT code, r²SCAN DFPT Γ-point phonons, permittivity and Born charges with their ground state (36 atoms, 28 k-points, further k-points of its own for the field's response): 89 s on 16 vCPUs (AMD EPYC).", "pydefect, finite-size charge corrections, 19 runs: 2 to 13 s each on 4 vCPUs, summing to 62 s.", "Its runs, timed or not, include those on the perfect crystal, and the semilocal search for the defect's structures."]}}